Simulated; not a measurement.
{"formula": "CaIr2O6", "space_group": "Pnma", "property": "band gap", "method": {"name": "HSE06, without phonons or spin–orbit coupling", "program": "our DFT code", "known_error": "In our one test on a magnet of a 4d or 5d metal HSE06's gap was about 2 eV wider than the measured one, and in 44 magnetic insulators of 3d metals it missed by 0.7 eV on average."}, "notes": ["HSE06's band edges were sought on its k-mesh, at points where the ground state's bands lie at or near their edges, and where its own levels pointed to a narrower gap. So a place that symmetry doesn't fix is usually taken from those bands, and is only rough.", "HSE06 with spin–orbit coupling isn't set up here for magnets.", "Spin–orbit coupling, which is left out, may change this gap.", "An atomic sphere holds only a third to three quarters of a 4d or 5d ion's spin.", "Coordinates of k are in the reciprocal axes of the conventional cell.", "The remaining notes are on the crystal's structure and ground state.", "Without a U, r²SCAN can turn an insulating oxide or halide with moments into a metal.", "The magnetic orders were compared without spin–orbit coupling, which is strong on Ir, and can change which is lowest.", "r²SCAN can give a metal moments that are too large, or that the real one lacks, and can choose the wrong order."], "caution": "Some of these results are doubtful; see the notes after them.", "values": {"band_gap_eV": 0.88, "gap_type": "indirect, but nearly direct", "valence_top_at": "near k = (0, 0.36, 0.5)", "conduction_bottom_at": "near k = (0.17, 0.5, 0.5)", "least_direct_gap_eV": 0.91, "least_direct_gap_at": "near k = (0, 0.43, 0.47)", "band_gap_with_spin_orbit_eV": null, "sizes_of_the_largest_moments_within_atomic_spheres_μB": {"Ir": 0.75, "O": 0.36}}, "structure": {"cell": {"a": 10.926, "b": 7.276, "c": 5.285}, "sites": [["Ca", "4c", 0.0454, 0.25, 0.0398], ["Ir", "8d", 0.1386, 0.5013, 0.5593], ["O", "4c", 0.1461, 0.25, 0.4345], ["O", "4c", 0.3738, 0.25, 0.1861], ["O", "8d", 0.0237, 0.5428, 0.2731], ["O", "8d", 0.2143, 0.0653, 0.8777]], "relaxed_in": "r²SCAN", "starting_structure": "a guess, made by putting other elements into another crystal's structure, and relaxing or resizing it with learned potentials"}, "ground_state": {"method": "r²SCAN", "program": "our DFT code", "energy_above_hull_meV_per_atom": 4, "band_gap_eV": 0.0, "band_gap_with_spin_orbit_eV": 0.0, "magnetic_order": "antiferromagnetic"}, "notes_on_the_results": {"notes": ["At their nearest, the two edges' k-points lie 0.16 Å⁻¹ apart.", "HSE06 can hold up moments and open a false gap in a compound of a 4d or 5d metal that is really a metal, as many ruthenates and molybdates are.", "The structure was relaxed as a metal's, since r²SCAN leaves it no gap.", "The remaining notes are on the crystal's structure and ground state.", "An estimate puts this formula's other structure higher. It rests on a stored DFT result in VASP's r²SCAN, shifted by a fit to the scale of our DFT code's r²SCAN. Only the shift depends on a structure that a learned potential relaxed.", "Spin–orbit coupling takes the ground state's density of states at the Fermi level from 0.28 to 0.50 per eV per atom.", "By the formula's charges, its Ir has four 5d electrons, and in an octahedron spin–orbit coupling usually leaves such an ion with no moment (J = 0). So the real crystal may well have no moments on Ir, and no order of them. In our tests K₂OsBr₆ and Ba₂YIrO₆ kept their moments even with the coupling, though both are really non-magnetic (Warzanowski et al., doi:10.1103/PhysRevB.108.125120, 2023; and Hammerath et al., arXiv:1707.06027, 2017).", "Spin–orbit coupling takes the ground state's largest spin moment from 0.58 to 0.34 μB."]}, "run_times": {"this_property": ["Our DFT code, HSE06 single point with band energies, 6 runs (36 atoms, 40 k-points, spin-polarised): from 4.1 min (bands at 6 k-points) to 5.5 min (bands at 12 k-points) on 32 vCPUs (AMD EPYC), summing to 26 min.", "Our DFT code, PBEsol+U single point, 5 runs (36 atoms, 8 k-points, spin-polarised): 21 to 36 s each on 4 vCPUs (AMD EPYC), summing to 2.3 min.", "Our DFT code, PBEsol+U search for the lowest filling of the orbitals (36 atoms, 8 k-points, spin-polarised, light settings): 2.9 min on 4 vCPUs (AMD EPYC).", "Our DFT code, HSE06 single point with band energies (36 atoms, 40 k-points, bands at 9 k-points, spin-polarised): 14 min on 32 vCPUs (AMD EPYC).", "Together these used 22 vCPU-hours."]}}